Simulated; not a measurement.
{"formula": "Na2LiCdF6", "space_group": "P2_1/c", "property": "Bader charges", "method": {"name": "r²SCAN, with Bader's analysis of the density", "program": "our DFT code", "known_error": "In our tests on over 100 crystals, our DFT code's and VASP's mean charges of an element differed by 0.01 e in the median, and by about 0.3 e at most, in perchlorates, where our DFT code's match a calculation with all the electrons."}, "notes": ["Sites are numbered by element in the order of the structure's list, and are given only where an element's atoms differ by 0.05 e or more.", "A Bader charge is not an oxidation state: in a salt it's usually smaller, and in an alloy it also counts how the atoms share the space.", "Our own script averages the atoms' charges, and gives any maximum of the density on a bond between two like atoms of a non-metal or metalloid to those atoms.", "The remaining notes are on the crystal's structure and ground state.", "By the formula's charges, its anions' p bands have holes, which r²SCAN tends to spread too far. A real crystal would probably trap those, on single anions or between two, and so have a wider gap.", "r²SCAN can choose the wrong magnetic order, or give one to a crystal that really has none."], "caution": "The crystal's structure or ground state is in some doubt; see the notes after the results.", "values": {"mean_charges_e": {"Na": 0.91, "Li": 0.92, "Cd": 1.63, "F": -0.73}, "charges_of_unlike_sites_e": {"F1": -0.8, "F2": -0.71, "F3": -0.68}, "mean_basin_volumes_Å3": {"Na": 8.2, "Li": 3.0, "Cd": 12.7, "F": 14.9}}, "structure": {"cell": {"a": 5.532, "b": 5.592, "c": 9.299, "beta": 122.41}, "sites": [["Na", "4e", 0.2028, 0.0602, 0.7332], ["Li", "2a", 0, 0, 0], ["Cd", "2d", 0.5, 0, 0.5], ["F", "4e", 0.1246, 0.2187, 0.4415], ["F", "4e", 0.2274, 0.7019, 0.4284], ["F", "4e", 0.3783, 0.0584, 0.2481]], "relaxed_in": "r²SCAN", "starting_structure": "a calculated one from the Alexandria database"}, "ground_state": {"method": "r²SCAN", "program": "our DFT code", "energy_above_hull_meV_per_atom": 50, "magnetic_order": "ferromagnetic", "kind_of_order_is_decided_in_this_method": false}, "notes_on_the_results": {"notes": ["The remaining notes are on the crystal's structure and ground state.", "The magnetic order is undecided, since the lowest states are too close to rank with confidence."]}, "run_times": {"this_property": ["Our DFT code, r²SCAN single point with Bader charges (20 atoms, 400 k-points, spin-polarised): 1.8 min on 16 vCPUs (Intel Xeon)."]}}